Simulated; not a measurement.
{"formula": "MgZnS2", "space_group": "Cm", "property": "Seebeck coefficient against doping and temperature", "of": {"carriers": "holes"}, "method": {"name": "Boltzmann equation at a constant relaxation time, on HSE06's bands with spin–orbit coupling, as our own script fitted them to its levels and r²SCAN's", "program": "The DFT code and BoltzTraP2 26.3.1", "known_error": "In our only tests with gaps over 1 eV in r²SCAN, on three oxides and TiCoSb, whose gaps reach 2.2 eV, it fell short of all 14 measured coefficients, typically by a third."}, "notes": ["BoltzTraP2 interpolated the bands from 430 k-points that symmetry leaves distinct, and misses further points near the edges by about 1 meV.", "Each mass is that of one parabolic band with as many holes and the same conductivity or Seebeck coefficient.", "The values without an axis are for grains of all orientations side by side. In so low a symmetry the axes are the conductivity's principal ones, which are found anew at each doping and temperature.", "While one sign of carrier conducts, the coefficient depends on how the relaxation time changes with energy, and not on its length. The second set of values has scattering in proportion to the density of states, which in doped crystals missed measurements by more, nearly always falling short, and sometimes had the wrong sign.", "Doping only moves the Fermi level in the static crystal's bands, which is crude at 10²¹ per cm³. Phonon drag and polarons are left out, and whether the crystal can be so doped or so heated isn't calculated.", "The remaining notes are on the crystal's structure and ground state.", "The gap in r²SCAN is typically 20 to 30% too narrow, by our tests."], "caution": "Some of these results are doubtful; see the notes after them.", "values": {"net_doping_per_cm3": [1e+18, 1e+19, 1e+20, 1e+21], "seebeck_coefficient_microvolt_per_K": {"300 K": [613, 417, 231, 91], "600 K": [721, 523, 328, 150], "900 K": [774, 576, 378, 189]}, "seebeck_coefficient_with_scattering_by_density_of_states_microvolt_per_K": {"300 K": [520, 326, 155, 55], "600 K": [645, 447, 256, 103], "900 K": [710, 511, 316, 140]}, "seebeck_coefficient_by_axis_microvolt_per_K": {"best conducting": {"300 K": [606, 409, 224, 90], "600 K": [719, 521, 327, 153], "900 K": [777, 579, 382, 194]}, "second": {"300 K": [610, 413, 227, 90], "600 K": [718, 520, 325, 151], "900 K": [775, 577, 380, 192]}, "third": {"300 K": [632, 434, 246, 93], "600 K": [729, 531, 334, 143], "900 K": [768, 570, 372, 177]}}, "conductivity_over_relaxation_time_1e18_per_ohm_m_s": {"300 K": [0.023, 0.23, 2.3, 23], "600 K": [0.022, 0.22, 2.2, 22], "900 K": [0.021, 0.21, 2.1, 20]}, "conductivity_over_relaxation_time_by_axis_1e18_per_ohm_m_s": {"best conducting": {"300 K": [0.029, 0.29, 2.8, 26], "600 K": [0.026, 0.26, 2.6, 25], "900 K": [0.025, 0.25, 2.5, 24]}, "second": {"300 K": [0.024, 0.24, 2.4, 23], "600 K": [0.023, 0.23, 2.3, 22], "900 K": [0.021, 0.21, 2.1, 21]}, "third": {"300 K": [0.017, 0.17, 1.7, 19], "600 K": [0.018, 0.18, 1.8, 18], "900 K": [0.017, 0.17, 1.7, 16]}}, "fermi_level_below_the_valence_band_top_eV": {"300 K": [-0.11, -0.05, 0.02, 0.14], "600 K": [-0.29, -0.17, -0.04, 0.12], "900 K": [-0.49, -0.31, -0.13, 0.08]}, "conductivity_mass_in_electron_masses": {"300 K": [1.2, 1.2, 1.2, 1.2], "600 K": [1.3, 1.3, 1.3, 1.3], "900 K": [1.3, 1.3, 1.3, 1.4]}, "seebeck_mass_in_electron_masses": {"300 K": [2.5, 2.6, 2.7, 3.2], "600 K": [2.9, 2.9, 3.0, 3.0], "900 K": [2.9, 2.9, 2.9, 2.9]}, "highest_power_factor_over_relaxation_time_1e10_W_per_m_K2_s": {"300 K": 19, "600 K": 49, "900 K": 73}, "doping_at_that_power_factor_per_cm3": {"300 K": 8e+20, "600 K": 1e+21, "900 K": 1e+21}, "seebeck_coefficient_at_that_power_factor_microvolt_per_K": {"300 K": 100, "600 K": 150, "900 K": 189}, "gap_of_these_bands_eV": 3.84}, "structure": {"cell": {"a": 12.955, "b": 3.899, "c": 6.781, "beta": 99.9}, "sites": [["Mg", "2a", 0, 0, 0], ["Mg", "2a", 0.2462, 0, 0.7398], ["Zn", "2a", 0.4947, 0, 0.4924], ["Zn", "2a", 0.7485, 0, 0.249], ["S", "2a", 0.1913, 0, 0.0678], ["S", "2a", 0.4372, 0, 0.8008], ["S", "2a", 0.6784, 0, 0.5451], ["S", "2a", 0.9322, 0, 0.3161]], "relaxed_in": "r²SCAN", "starting_structure": "a calculated one from the Alexandria database"}, "ground_state": {"method": "r²SCAN", "program": "dft", "energy_above_hull_meV_per_atom": 28, "magnetic_order": "none"}, "notes_on_the_results": {"notes": ["The bands are r²SCAN's, corrected by a fit to HSE06's own levels at 56 k-points. Near the edges the fit misses a point that is left out of it by about 2 meV, on average.", "The bands have a gap of 3.84 eV, against a gap of 3.28 eV in r²SCAN with spin–orbit coupling.", "Within 0.3 eV of their top, the valence bands have maxima at Γ (one valley, shared by 2 bands) and at Γ (one valley, 0.09 eV lower).", "The highest power factor is sought among the dopings of 10¹⁷ to 10²¹ per cm³ that give the coefficient the carriers' own sign, and leave the Fermi level within 0.5 eV of the gap. At 600 and 900 K it is still rising at one of those limits."]}, "run_times": {"this_property": ["r²SCAN+SOC single point with band energies, 6 runs (8 atoms, 60 k-points): from 6 s (bands at 13 k-points) to 32 s (bands at 95 k-points) on 16 vCPUs, summing to 1.8 min.", "Gaussian-process model of a hybrid's correction to the bands, 3 runs: 2 to 4 s each on 4 vCPUs (AMD EPYC), summing to 9 s.", "HSE06+SOC single point with band energies, 2 runs (8 atoms, 36 k-points, light settings): 74 s (bands at 19 k-points) and 83 s (bands at 24 k-points) on 16 vCPUs (AMD EPYC).", "BoltzTraP2, band interpolation and Boltzmann transport (8 atoms, 16 bands, 430 irreducible k-points): 10 s on 4 vCPUs (AMD EPYC).", "BoltzTraP2, band interpolation and search for valleys (8 atoms, 16 bands, 430 irreducible k-points): 6 s on 4 vCPUs (AMD EPYC).", "Together these used 72 vCPU-minutes."]}}